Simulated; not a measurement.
{"material": "Nb₅Si₃ on InAlAs₂(001)", "family": "metallic compounds on III–V and II–VI semiconductors", "design": {"semiconductor": "InAlAs2", "face": "(001)", "contact": "Nb5Si3"}, "name": "Nb₅Si₃ on InAlAs₂(001)", "semiconductor": "InAlAs2", "semiconductor_face": "(001)", "contact": "Nb5Si3", "contact_structure": "relaxed from COD 1528784", "contact_space_group": "I4/mcm", "spin": "none, so any magnetic order is left out", "terminating_element": null, "segregated_element": null, "method": "Periodic cells of alternating semiconductor and contact, each with two interfaces and its own orientation of the contact, which takes the strain. The learned potential PET-MAD chose each cell's endings and arrangement. Our DFT code then relaxed all but the semiconductor's middle in r²SCAN (PAW, 480 eV). A barrier joins r²SCAN's Fermi level to the bulk's HSE06 band edges through the electrostatic potential in that middle, with spin–orbit coupling in the valence edge. It and the interface energy are means of the cell's two interfaces. The interface energy is against the bulk semiconductor and the strained contact, whose strain energy is the learned potential's, at the chemical potentials given, which are in the middle of any range that is left free, and against the pure element for any added atoms. That with no reservoir has each cell at the potentials that favour it least, of those that the two crystals allow with the difference between the two mixed elements held as given. A relaxation has settled once its forces are under 0.12 eV/Å and the next step promises under 0.03 eV, or once they are under 0.35 eV/Å and two steps have gained under 0.03 eV.", "check_against_measurements": {"summary": "This method failed its comparison with measurements on such contacts. Against 47 published barriers of cleanly laid contacts on III–V crystals, nearly all pure metals and two on an antimony-covered face, it was 0.30 eV off (root mean square), and 0.19 eV too low on average. The difference between two contacts on one crystal was 0.22 eV off, which is worse than the 0.17 eV of predicting none, though the difference between two semiconductors under one metal did beat that. These compounds, the ordered alloys and interface energies are unchecked. So these values are this method's, and aren't known to be a real contact's.", "properties": {}}, "notes": ["with one cell, the barrier is that of the arrangement found, and another search could give a different one", "arsenic's chemical potential is against its layers as r²SCAN relaxed them, which lie much further apart than in grey arsenic", "every interface is clean and at 0 K; the search lets the outer 3 to 4 Å of each crystal mix, which for a reactive metal can take up most or all of the contact, as that may be only 11 Å thick", "the search is short and can miss the lowest arrangement, and the barriers have no image lowering or band bending", "the k-mesh is shifted to leave out the zone's centre, so states at a band's very edge aren't sampled; a negative barrier means that the Fermi level lies in the band, and its size is rough", "VASP supplied the band edges' small steps from the k-mesh to the true extrema, and the spin–orbit shift", "the two mixed elements' chemical potentials differ as the energies of formation of InAs and AlAs do, or as nearly as the contact allows", "InAlAs₂ is an ordered crystal, which stands for the alloy with equal parts"], "caution": "Some of these results are doubtful; see the notes after them.", "electron_barrier_eV": 0.63, "hole_barrier_eV": 0.73, "hse06_band_gap_eV": 1.36, "interface_energy_J_per_m2": 0.93, "interface_energy_with_no_reservoir_J_per_m2": 1.54, "values_are": "means over the cells", "cells_without_a_result": 0, "barrier_standard_error_eV": 0.14, "barrier_standard_error_is": "from the 0.14 eV by which such a contact's cells usually scatter", "chemical_potentials_against_the_elements_eV": {"In": -0.37, "Al": -0.85, "As": -0.37, "Nb": -0.59, "Si": -0.98}, "cells": [{"contact_face": "(001)", "contact_strains_percent": [-0.2, -0.2], "area_angstrom2": 86.3, "formula": "Al20As48In21Nb60Si32", "electron_barrier_eV": 0.63, "hole_barrier_eV": 0.73, "interface_energy_J_per_m2": 0.93, "k_mesh": [4, 4, 1], "largest_force_eV_per_angstrom": 0.118, "relaxation_settled": true, "thickest_mixed_layer_angstrom": 0.0, "contact_atoms": 92, "contact_atoms_over_3.6_angstrom_from_the_semiconductors": 70, "structure_from_the_learned_potential": {"lattice_angstrom": [[4.156, 8.311, 0.0], [-8.311, 4.156, 0.0], [0.02, 4.135, 42.831]], "species": ["Nb", "Nb", "Si", "Si", "Nb", "Si", "Si", "Si", "Si", "Si", "Si", "Nb", "Nb", "Nb", "Nb", "Nb", "Nb", "Nb", "Nb", "Nb", "As", "As", "In", "As", "As", "As", "As", "In", "In", "In", "In", "In", "As", "As", "As", "As", "As", "Al", "Al", "Al", "Al", "Al", "As", "As", "As", "As", "As", "In", "In", "In", "In", "In", "As", "As", "As", "As", "As", "Al", "Al", "Al", "Al", "Al", "As", "As", "As", "As", "As", "In", "In", "In", "In", "In", "As", "As", "As", "As", "As", "Al", "Al", "Al", "Al", "Al", "As", "As", "As", "As", "As", "In", "In", "In", "In", "In", "As", "As", "As", "As", "As", "Al", "Al", "Al", "Al", "Al", "As", "As", "As", "As", "As", "As", "As", "Nb", "Nb", "Nb", "Nb", "Nb", "Nb", "Nb", "Nb", "Si", "Si", "Si", "Nb", "Si", "Nb", "Si", "Si", "Si", "Si", "Nb", "Nb", "Nb", "Nb", "Nb", "Nb", "Nb", "Nb", "Nb", "Nb", "Si", "Si", "Si", "Si", "Nb", "Nb", "Nb", "Nb", "Nb", "Nb", "Nb", "Nb", "Nb", "Nb", "Nb", "Nb", "Si", "Si", "Si", "Si", "Si", "Si", "Si", "Si", "Nb", "Nb", "Nb", "Nb", "Nb", "Nb", "Nb", "Nb", "Si", "Si", "Si", "Si", "Nb", "Nb", "Nb", "Nb", "Nb", "Nb", "Nb", "Nb"], "cartesian_positions_angstrom": [[2.074, 4.158, -15.656], [-0.006, 10.392, -15.589], [-2.058, 8.808, -15.572], [-2.108, 3.662, -15.571], [-2.081, 6.235, -15.568], [0.501, 6.236, -15.557], [-4.665, 6.237, -15.558], [1.572, 8.339, -15.544], [-5.737, 4.134, -15.544], [-0.001, 2.586, -15.564], [-4.163, 9.884, -15.562], [4.152, 8.312, -15.499], [-0.314, 4.504, -13.868], [-3.847, 7.966, -13.864], [2.419, 6.513, -13.835], [-6.578, 5.961, -13.838], [-3.786, 4.488, -13.752], [-0.376, 7.986, -13.753], [-2.381, 10.707, -13.777], [-1.781, 1.766, -13.775], [-0.004, 10.394, -12.856], [2.074, 4.161, -12.759], [4.156, 8.316, -12.352], [-1.86, 4.219, -11.862], [-2.301, 8.27, -11.86], [-5.619, 4.643, -11.72], [1.459, 7.841, -11.721], [-2.07, 2.017, -10.316], [-2.077, 10.469, -10.308], [-6.222, 6.816, -10.088], [2.073, 5.666, -10.099], [-2.075, 6.244, -10.117], [-0.04, 2.063, -8.641], [-4.112, 10.416, -8.641], [0.008, 10.396, -8.698], [0.004, 6.207, -8.545], [-4.152, 6.271, -8.543], [-4.176, 4.146, -7.279], [-4.097, 8.354, -7.225], [0.002, 0.007, -7.274], [-0.053, 4.124, -7.225], [0.027, 8.333, -7.28], [-6.241, 4.148, -5.92], [-6.23, 8.312, -5.928], [2.09, 8.319, -5.919], [-2.121, 4.145, -5.897], [-2.028, 8.323, -5.898], [-2.078, 10.389, -4.298], [-6.233, 6.233, -4.298], [2.078, 6.233, -4.298], [-2.078, 2.078, -4.298], [-2.078, 6.233, -4.298], [-4.156, 2.078, -2.695], [-4.156, 6.233, -2.695], [-4.156, 10.389, -2.695], [0.0, 2.078, -2.695], [0.0, 6.233, -2.695], [-4.156, 4.156, -1.348], [-4.156, 8.311, -1.348], [0.0, 0.0, -1.348], [0.0, 4.156, -1.348], [0.0, 8.311, -1.348], [-6.233, 4.156, 0.0], [-6.233, 8.311, 0.0], [2.078, 8.311, 0.0], [-2.078, 4.156, 0.0], [-2.078, 8.311, 0.0], [-2.078, 10.389, 1.603], [-6.233, 6.233, 1.603], [2.078, 6.233, 1.603], [-2.078, 2.078, 1.603], [-2.078, 6.233, 1.603], [-4.156, 2.078, 3.206], [-4.156, 6.233, 3.206], [-4.156, 10.389, 3.206], [0.0, 2.078, 3.206], [0.0, 6.233, 3.206], [-4.156, 4.156, 4.554], [-4.156, 8.311, 4.554], [0.0, 0.0, 4.554], [0.0, 4.156, 4.554], [0.0, 8.311, 4.554], [-6.237, 4.185, 5.892], [-6.244, 8.246, 5.918], [2.076, 8.301, 5.921], [-2.063, 4.151, 5.913], [-2.076, 8.284, 5.898], [-2.081, 10.395, 7.424], [2.137, 6.175, 7.477], [-2.011, 2.078, 7.523], [-2.015, 6.225, 7.53], [-6.428, 6.194, 7.593], [-4.174, 6.239, 9.012], [-4.189, 2.158, 9.047], [-4.102, 10.404, 9.101], [0.11, 6.356, 9.144], [-0.118, 2.233, 9.296], [-3.985, 8.283, 10.329], [-4.295, 4.217, 10.381], [3.917, 8.343, 10.372], [0.256, 8.478, 10.406], [-0.063, 5.291, 11.347], [-1.797, 7.635, 11.576], [-6.503, 4.893, 11.59], [-2.215, 3.774, 11.63], [-6.009, 8.459, 11.688], [2.089, 8.271, 12.286], [-2.066, 10.398, 12.544], [-4.104, 6.214, 12.654], [-4.495, 3.837, 13.5], [-3.758, 8.61, 13.501], [-1.684, 5.805, 13.51], [-0.345, 8.67, 13.556], [-3.783, 12.111, 13.552], [-6.514, 6.61, 13.558], [1.675, 5.883, 13.595], [-1.71, 2.36, 13.636], [-4.658, 10.389, 15.284], [0.018, 1.54, 15.31], [-3.636, 2.049, 15.312], [-2.065, 10.375, 15.313], [0.01, 6.731, 15.318], [2.084, 8.293, 15.32], [-2.087, 7.788, 15.335], [-6.188, 4.646, 15.343], [-2.566, 4.149, 15.342], [-5.711, 8.286, 15.353], [0.019, 4.126, 15.351], [-4.139, 6.218, 15.361], [-6.566, 6.56, 17.101], [-0.326, 8.648, 17.088], [-4.483, 3.791, 17.102], [1.743, 5.885, 17.09], [-3.794, 8.649, 17.096], [-1.71, 2.397, 17.096], [-1.72, 5.87, 17.094], [-3.802, 12.089, 17.086], [0.015, 4.141, 18.308], [-2.063, 10.374, 18.308], [-4.14, 6.22, 18.314], [2.094, 8.296, 18.31], [0.36, 6.567, 19.519], [-5.873, 4.484, 19.52], [-5.87, 7.951, 19.521], [0.362, 10.027, 19.52], [-0.329, 1.713, 19.52], [-2.407, 7.953, 19.521], [-2.41, 4.483, 19.522], [-4.487, 10.718, 19.52], [0.014, 4.138, 21.291], [-2.063, 10.371, 21.296], [-4.141, 6.216, 21.295], [2.093, 8.293, 21.299], [2.064, 5.711, 21.295], [-4.169, 3.633, 21.296], [-1.558, 6.188, 21.294], [-7.792, 4.11, 21.297], [-2.035, 2.565, 21.295], [-4.114, 8.798, 21.296], [-6.725, 6.243, 21.295], [-0.491, 8.321, 21.297], [-2.406, 4.484, 23.069], [-4.486, 10.714, 23.068], [-0.326, 1.721, 23.07], [-2.406, 7.948, 23.07], [0.358, 6.558, 23.071], [-5.873, 4.487, 23.072], [-5.874, 7.948, 23.071], [0.362, 10.029, 23.07], [-4.14, 6.218, 24.277], [2.094, 8.296, 24.275], [0.016, 4.139, 24.282], [-2.062, 10.373, 24.282], [-3.798, 8.637, 25.5], [-1.708, 2.416, 25.501], [-1.72, 5.862, 25.503], [-3.792, 12.103, 25.488], [-4.48, 3.798, 25.501], [1.742, 5.864, 25.5], [-6.558, 6.572, 25.506], [-0.332, 8.642, 25.489]]}, "structure_relaxed_in_r2scan": {"lattice_angstrom": [[4.156, 8.311, 0.0], [-8.311, 4.156, 0.0], [0.02, 4.138, 42.804]], "species": ["Nb", "Nb", "Si", "Si", "Nb", "Si", "Si", "Si", "Si", "Si", "Si", "Nb", "Nb", "Nb", "Nb", "Nb", "Nb", "Nb", "Nb", "Nb", "As", "As", "In", "As", "As", "As", "As", "In", "In", "In", "In", "In", "As", "As", "As", "As", "As", "Al", "Al", "Al", "Al", "Al", "As", "As", "As", "As", "As", "In", "In", "In", "In", "In", "As", "As", "As", "As", "As", "Al", "Al", "Al", "Al", "Al", "As", "As", "As", "As", "As", "In", "In", "In", "In", "In", "As", "As", "As", "As", "As", "Al", "Al", "Al", "Al", "Al", "As", "As", "As", "As", "As", "In", "In", "In", "In", "In", "As", "As", "As", "As", "As", "Al", "Al", "Al", "Al", "Al", "As", "As", "As", "As", "As", "As", "As", "Nb", "Nb", "Nb", "Nb", "Nb", "Nb", "Nb", "Nb", "Si", "Si", "Si", "Nb", "Si", "Nb", "Si", "Si", "Si", "Si", "Nb", "Nb", "Nb", "Nb", "Nb", "Nb", "Nb", "Nb", "Nb", "Nb", "Si", "Si", "Si", "Si", "Nb", "Nb", "Nb", "Nb", "Nb", "Nb", "Nb", "Nb", "Nb", "Nb", "Nb", "Nb", "Si", "Si", "Si", "Si", "Si", "Si", "Si", "Si", "Nb", "Nb", "Nb", "Nb", "Nb", "Nb", "Nb", "Nb", "Si", "Si", "Si", "Si", "Nb", "Nb", "Nb", "Nb", "Nb", "Nb", "Nb", "Nb"], "cartesian_positions_angstrom": [[2.076, 4.159, -15.657], [-0.002, 10.393, -15.538], [-2.048, 8.816, -15.567], [-2.113, 3.66, -15.568], [-2.08, 6.238, -15.595], [0.49, 6.242, -15.533], [-4.65, 6.234, -15.535], [1.586, 8.352, -15.523], [-5.746, 4.122, -15.523], [-0.007, 2.573, -15.533], [-4.152, 9.901, -15.534], [4.153, 8.315, -15.535], [-0.333, 4.509, -13.873], [-3.828, 7.963, -13.872], [2.435, 6.54, -13.828], [-6.593, 5.935, -13.828], [-3.754, 4.486, -13.76], [-0.408, 7.992, -13.757], [-2.387, 10.746, -13.702], [-1.771, 1.728, -13.701], [-0.001, 10.395, -12.779], [2.075, 4.159, -12.824], [4.154, 8.315, -12.274], [-1.813, 4.251, -11.838], [-2.348, 8.233, -11.837], [-5.524, 4.694, -11.747], [1.362, 7.777, -11.749], [-2.035, 1.976, -10.38], [-2.119, 10.501, -10.373], [-6.224, 6.844, -10.102], [2.069, 5.632, -10.105], [-2.077, 6.24, -10.09], [-0.033, 2.058, -8.636], [-4.124, 10.416, -8.634], [0.002, 10.392, -8.746], [0.012, 6.218, -8.524], [-4.166, 6.256, -8.524], [-4.177, 4.12, -7.288], [-4.098, 8.35, -7.224], [0.0, 0.004, -7.269], [-0.058, 4.124, -7.225], [0.023, 8.353, -7.288], [-6.238, 4.146, -5.909], [-6.233, 8.312, -5.918], [2.084, 8.322, -5.909], [-2.124, 4.144, -5.889], [-2.031, 8.324, -5.889], [-2.078, 10.389, -4.298], [-6.233, 6.233, -4.298], [2.078, 6.233, -4.298], [-2.078, 2.078, -4.298], [-2.078, 6.233, -4.298], [-4.156, 2.078, -2.695], [-4.156, 6.233, -2.695], [-4.156, 10.389, -2.695], [0.0, 2.078, -2.695], [0.0, 6.233, -2.695], [-4.156, 4.156, -1.348], [-4.156, 8.311, -1.348], [0.0, 0.0, -1.348], [0.0, 4.156, -1.348], [0.0, 8.311, -1.348], [-6.233, 4.156, 0.0], [-6.233, 8.311, 0.0], [2.078, 8.311, 0.0], [-2.078, 4.156, 0.0], [-2.078, 8.311, 0.0], [-2.078, 10.389, 1.603], [-6.233, 6.233, 1.603], [2.078, 6.233, 1.603], [-2.078, 2.078, 1.603], [-2.078, 6.233, 1.603], [-4.156, 2.078, 3.206], [-4.156, 6.233, 3.206], [-4.156, 10.389, 3.206], [0.0, 2.078, 3.206], [0.0, 6.233, 3.206], [-4.156, 4.156, 4.554], [-4.156, 8.311, 4.554], [0.0, 0.0, 4.554], [0.0, 4.156, 4.554], [0.0, 8.311, 4.554], [-6.235, 4.183, 5.894], [-6.244, 8.249, 5.914], [2.075, 8.301, 5.921], [-2.064, 4.158, 5.909], [-2.076, 8.286, 5.9], [-2.076, 10.395, 7.439], [2.147, 6.174, 7.487], [-2.018, 2.085, 7.53], [-2.014, 6.226, 7.538], [-6.416, 6.198, 7.593], [-4.171, 6.246, 9.019], [-4.189, 2.188, 9.07], [-4.097, 10.389, 9.116], [0.113, 6.358, 9.151], [-0.107, 2.244, 9.293], [-3.964, 8.277, 10.377], [-4.308, 4.244, 10.44], [3.885, 8.336, 10.364], [0.268, 8.497, 10.407], [-0.085, 5.209, 11.335], [-1.76, 7.602, 11.563], [-6.547, 4.933, 11.562], [-2.187, 3.732, 11.601], [-6.014, 8.498, 11.68], [2.088, 8.289, 12.278], [-2.063, 10.403, 12.501], [-4.109, 6.208, 12.602], [-4.53, 3.814, 13.485], [-3.715, 8.622, 13.474], [-1.693, 5.801, 13.507], [-0.34, 8.642, 13.56], [-3.782, 12.146, 13.529], [-6.52, 6.616, 13.557], [1.681, 5.87, 13.597], [-1.708, 2.371, 13.652], [-4.644, 10.404, 15.256], [0.012, 1.559, 15.309], [-3.648, 2.047, 15.298], [-2.064, 10.375, 15.287], [0.022, 6.72, 15.306], [2.09, 8.3, 15.321], [-2.089, 7.789, 15.326], [-6.185, 4.641, 15.329], [-2.563, 4.161, 15.339], [-5.709, 8.285, 15.345], [0.022, 4.135, 15.379], [-4.143, 6.22, 15.329], [-6.568, 6.556, 17.111], [-0.324, 8.643, 17.1], [-4.488, 3.796, 17.11], [1.758, 5.884, 17.109], [-3.786, 8.653, 17.099], [-1.724, 2.402, 17.116], [-1.712, 5.88, 17.107], [-3.8, 12.099, 17.092], [0.017, 4.141, 18.308], [-2.06, 10.376, 18.3], [-4.14, 6.222, 18.314], [2.096, 8.298, 18.313], [0.358, 6.57, 19.505], [-5.865, 4.484, 19.505], [-5.868, 7.948, 19.508], [0.362, 10.032, 19.507], [-0.323, 1.71, 19.507], [-2.41, 7.955, 19.503], [-2.408, 4.491, 19.508], [-4.484, 10.718, 19.505], [0.017, 4.142, 21.284], [-2.06, 10.374, 21.29], [-4.139, 6.22, 21.284], [2.095, 8.297, 21.282], [2.063, 5.716, 21.285], [-4.169, 3.637, 21.288], [-1.557, 6.193, 21.285], [-7.789, 4.108, 21.288], [-2.028, 2.568, 21.285], [-4.107, 8.801, 21.286], [-6.72, 6.246, 21.287], [-0.487, 8.33, 21.289], [-2.404, 4.491, 23.061], [-4.484, 10.715, 23.065], [-0.323, 1.72, 23.068], [-2.409, 7.945, 23.064], [0.358, 6.562, 23.068], [-5.869, 4.493, 23.065], [-5.872, 7.948, 23.06], [0.364, 10.036, 23.066], [-4.138, 6.219, 24.262], [2.095, 8.296, 24.264], [0.018, 4.141, 24.273], [-2.06, 10.375, 24.263], [-3.8, 8.64, 25.472], [-1.713, 2.412, 25.479], [-1.722, 5.874, 25.475], [-3.79, 12.111, 25.465], [-4.476, 3.798, 25.474], [1.748, 5.87, 25.479], [-6.553, 6.564, 25.474], [-0.331, 8.638, 25.465]]}}], "notes_on_the_results": {"notes": ["in cell 1 the two interfaces together are rich in the semiconductor's anions, as the search could choose among a face's endings and add atoms; a real contact with fewer to draw on could have another barrier", "the search could add or remove atoms at the chemical potentials given, as if from a reservoir, and the interface energy includes what that gained; had the two crystals been their only source, with pure elements left over or the alloy's proportions shifted, the same cells would give 1.54 J/m², or less if those elements reacted in turn", "along (001) this ordered alloy is a stack of pure planes, and the search tried only three of each face's four endings, so which parent compound's layer meets the contact, and a surplus of up to a plane, may come from that limit or from only a slight preference"]}, "run_times": ["structure search with the learned potential PET-MAD (181 atoms): 1,002 s on 16 vCPUs (AMD EPYC).", "r²SCAN relaxation in our DFT code (181 atoms): 464 s on 16 vCPUs (AMD EPYC).", "r²SCAN single point in our DFT code (181 atoms): 461 s on 60 vCPUs (AMD EPYC)."]}